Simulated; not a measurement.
{"formula": "AgAu3Zn4", "space_group": "R-3m", "property": "plasma frequency and Fermi velocity", "method": {"name": "r²SCAN", "program": "The DFT code and BoltzTraP2 26.3.1", "known_error": "In our tests on 28 metals, its plasma frequencies missed the measured ones by 13% in the median and were mostly too high, most of all in the magnets Fe and FeSn, at 1.7 and 2.6 times the measured."}, "notes": ["BoltzTraP2 interpolated the bands from 512 irreducible k-points. The sums over the Fermi surface are at 300 K, without spin–orbit coupling. The plasma frequency is Drude's, unscreened. All electrons are taken to have one mean free path λ, which isn't calculated. Correlations that make electrons heavier are left out."], "values": {"plasma_frequency_eV": 8.67, "rms_fermi_velocity_1e5_m_per_s": 14.1, "resistivity_times_mean_free_path_1e-16_ohm_m2": 9.39, "lowest_plasma_frequency_eV": 8.25, "highest_plasma_frequency_eV": 8.88, "resistivity_times_mean_free_path_along_best_axis_1e-16_ohm_m2": 8.96, "resistivity_times_mean_free_path_along_worst_axis_1e-16_ohm_m2": 10.4}, "structure": {"cell": {"a": 4.448, "c": 21.845}, "sites": [["Ag", "3a", 0, 0, 0], ["Au", "3b", 0, 0, 0.5], ["Au", "6c", 0, 0, 0.2543], ["Zn", "6c", 0, 0, 0.1273], ["Zn", "6c", 0, 0, 0.3773]], "relaxed_in": "r²SCAN", "starting_structure": "a calculated one from the Alexandria database"}, "ground_state": {"method": "r²SCAN", "program": "dft", "energy_above_hull_meV_per_atom": 4, "magnetic_order": "none"}, "notes_on_the_results": {"notes": ["The plasma frequency is 8.88 eV in the ab plane and 8.25 along c, with a root mean square of 8.67. On their own k-mesh, these sums have 0.23 states per eV and atom at the Fermi level.", "The resistivity times λ is 8.96 × 10⁻¹⁶ Ω m² in the ab plane and 10.4 along c, with a harmonic mean of 9.39."]}, "run_times": {"this_property": ["r²SCAN single point with band energies, 2 runs (8 atoms, 392 k-points): 16 s (bands at 88 k-points) and 25 s (bands at 169 k-points) on 4 vCPUs (AMD EPYC).", "r²SCAN single point with band energies, 3 runs (8 atoms, 392 k-points): from 14 s (bands at 512 k-points) to 15 s (bands at 320 k-points) on 16 vCPUs (AMD EPYC), summing to 43 s.", "BoltzTraP2, band interpolation and Boltzmann transport, 3 runs (8 atoms, 5 bands): from 12 s (169 irreducible k-points) to 14 s (88 irreducible k-points) on 4 vCPUs (AMD EPYC), summing to 38 s.", "Together these used 17 vCPU-minutes."]}}